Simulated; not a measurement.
{"formula": "CaMgSi", "space_group": "P2_1/m", "property": "orbital make-up of the electronic states", "method": {"name": "r²SCAN, with Löwdin's projections of the states", "program": "our DFT code", "known_error": "In our tests on 61 crystals, our DFT code and VASP agreed within 0.05 eV on a centre and 1 point on a share nine times in ten, but another choice of orbitals often changes a share by 10 to 60% of itself, and typically moves a centre by 0.1 eV, or by 0.3 for an early metal's d and 0.7 for a metal's p."}, "notes": ["Our DFT code projects the states on free atoms' orbitals, made orthogonal by Löwdin's method, and our own script averages over energy, so counts and shares are approximate.", "A shell's centre is the mean energy of the middle 80% of its filled states, over all its element's atoms, and its marks are the means around their 10% and 90% points. Its count includes its share of the bonds, so a formally empty shell has one too.", "Energies are from the valence-band top, and states are counted down to −17 eV. A shell may have gaps between its marks, so its centre is a mean and needn't be a level. Weight in a distant band can pull a mark far out, and the centre too.", "The shares of the highest filled and the lowest empty state are means over any states that are degenerate with them. Those within 0.3 eV can differ, since a flatter band nearby can outweigh that state.", "The empty d shell of Ca is projected on for the shares, and not for the counts.", "The d shell of Ca is wide enough to take in part of the neighbours' states, so its weight in the filled states can be too high."], "caution": "Some of these results are doubtful; see the notes after them.", "structure": {"cell": {"a": 7.334, "b": 4.431, "c": 12.625, "beta": 90.17}, "sites": [["Ca", "2e", 0.0074, 0.25, 0.2959], ["Ca", "2e", 0.5207, 0.25, 0.3779], ["Ca", "2e", 0.6494, 0.25, 0.0859], ["Mg", "2e", 0.0147, 0.25, 0.908], ["Mg", "2e", 0.1488, 0.25, 0.5405], ["Mg", "2e", 0.6497, 0.25, 0.7909], ["Si", "2e", 0.2268, 0.25, 0.0906], ["Si", "2e", 0.2773, 0.25, 0.7505], ["Si", "2e", 0.7709, 0.25, 0.5778]], "relaxed_in": "r²SCAN", "starting_structure": "a calculated one from the Alexandria database"}, "values": {"filled_shells": {"Si 3p": {"electrons_per_atom": 4.4, "centre_eV": -1.96, "lower_mark_eV": -3.8, "upper_mark_eV": -0.8}}, "shares_within_0.3_eV_of_the_valence_band_top_percent": {"Si 3p": 76, "Ca 3d": 19, "the rest": 5}, "shares_within_0.3_eV_of_the_conduction_band_bottom_percent": {"Ca 3d": 55, "Si 3p": 6, "the rest": 40}, "shares_of_the_highest_filled_state_percent": {"Si 3p": 84, "Ca 3d": 13, "the rest": 3}, "shares_of_the_lowest_empty_state_percent": {"Ca 3d": 57, "Si 3p": 2, "the rest": 41}}, "ground_state": {"method": "r²SCAN", "program": "our DFT code", "energy_above_hull_meV_per_atom": 8, "magnetic_order": "none"}, "notes_on_the_results": {"notes": ["The rest of the states lies in shells that aren't named, such as most elements' outer s, or in no orbital, as between the atoms. At the conduction-band bottom it is so large that the named shells are a poor description. Most metals' empty p shells aren't projected on, so their neighbours' counts and shares take in part of that weight.", "The remaining notes are on the crystal's structure and ground state.", "The crystal lies 8 meV per atom above another structure of this formula, a measured one (COD 4000954) in space group Pnma.", "In r²SCAN, a gap as narrow as this crystal's is often half the real one, or less."]}, "run_times": {"this_property": ["Our DFT code, r²SCAN single point with density of states, 2 runs (18 atoms, 84 k-points, 520-point k-mesh for the density of states): 35 s each on 16 vCPUs (AMD EPYC).", "Of these, the runs added for the analysis of the shells (methods run: r²SCAN) used 9.3 vCPU-minutes.", "Of these, the runs added for the analysis of the band edges (methods run: r²SCAN) used 9.3 vCPU-minutes.", "A calculation may also rest on runs that weren't added for it."]}}